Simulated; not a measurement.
{"formula": "K4AtBr3", "space_group": "Cmmm", "property": "refractive index and optical absorption", "method": {"name": "r²SCAN with spin–orbit coupling, by independent particles, with the shift that would give HSE06's gap without the coupling, and without excitons, local fields or phonons", "program": "dft", "known_error": "In our tests it missed 15 measured gaps of compounds of Tl, Pb or Bi by 0.4 eV on average, mostly too low, and eight refractive indices were 4% too high."}, "notes": ["Each transition is smeared by 0.1 eV, which limits how well an onset is placed.", "The onsets rest on HSE06's gap, which is too narrow in such halides, and leave out excitons, which lower a real edge and so take back part of that error. In our tests on five, that gap lay from 1.5 eV under the measured edge of absorption to 0.3 above it.", "The remaining notes are on the crystal's structure and ground state.", "Nearly all the compounds of At from which the hull is built are copies of like elements' compounds, so a missing competing phase is likelier than usual.", "Spin–orbit coupling, left out unless a result names it, is strong in At. In our r²SCAN tests it raised four astatides' formation energies by 0.2 eV per At atom, lowered KAtF₄'s by as much, and narrowed the astatides' gaps by up to 0.9 eV.", "The gap in r²SCAN+rVV10 is typically 20 to 30% too narrow, by our tests.", "With spin–orbit coupling a gap in r²SCAN+rVV10 is usually too narrow, so it needn't be nearer the real one than the gap without."], "structure": {"cell": {"a": 9.496, "b": 13.424, "c": 4.743}, "sites": [["K", "4g", 0.2333, 0, 0], ["K", "4j", 0, 0.242, 0.5], ["At", "2c", 0.5, 0, 0.5], ["Br", "2d", 0, 0, 0.5], ["Br", "4e", 0.25, 0.25, 0]], "relaxed_in": "r²SCAN+rVV10", "starting_structure": "a guess, made by putting other elements into another crystal's structure, with its cell estimated from like compounds, by learned potentials and a fit to DFT's volumes"}, "values": {"refractive_index_at_long_wavelengths": 1.68, "electronic_permittivity": 2.82, "refractive_index_at_589_nm": 1.72, "refractive_index_at_589_nm_by_polarisation": {"along a": 1.72, "along b": 1.71, "along c": 1.72}, "birefringence_at_long_wavelengths": 0.003, "birefringence_at_589_nm": 0.004, "abbe_number": 26, "onset_of_direct_absorption_at_1_per_μm_eV": 4.02, "onset_above_band_gap_eV": 0.22, "onset_of_direct_absorption_at_10_per_μm_eV": 5.47, "direct_absorption_at_589_nm_per_μm": 0, "efficiency_of_an_ideal_solar_cell_0.5_μm_thick_by_direct_absorption_percent": 0.1}, "ground_state": {"method": "r²SCAN+rVV10", "program": "dft", "energy_above_hull_meV_per_atom": 16, "magnetic_order": "none"}, "notes_on_the_results": {"notes": ["Every transition is moved up by 0.37 eV, which without the coupling would make the least direct gap 4.44 eV, as in HSE06. The coupling narrows r²SCAN's least direct gap by 0.64 eV, to 3.42 eV, which the shift makes 3.80 eV. It narrows r²SCAN's band gap by 0.64 eV, and the same change turns the 4.44 eV in HSE06 into 3.80 eV.", "Some polarisation reaches 1 per μm at 3.86 eV, and at 4.13 eV all of them do, a spread of 0.26 eV. By axis, it is first reached at 4.13 eV along a, 4.11 eV along b and 3.86 eV along c.", "Up to 11 eV, the mean ε₂, smoothed by 0.1 eV, has peaks of 3.8 at 8.3 eV and 3.1 at 10.2 eV.", "Without the coupling, by the same functional and shift, absorption would reach 1 per μm at 4.68 eV, which is 0.24 eV above its band gap of 4.44 eV; the spread between polarisations would be 0.33 eV; the index at 589 nm would be 1.70; the Abbe number would be 29.9; a film's efficiency would be 0.0%."]}, "run_times": {"this_property": ["r²SCAN single point, 2 runs (8 atoms): 5 s (32 k-points) and 10 s (120 k-points) on 4 vCPUs (Intel Xeon).", "r²SCAN single point with band energies, 2 runs (8 atoms, 32 k-points): 5 s (bands at 4 k-points) and 21 s (bands at 64 k-points) on 4 vCPUs (Intel Xeon).", "HSE06 single point with band energies (8 atoms, 16 k-points, bands at 1 k-point): 15 s on 16 vCPUs (Intel Xeon).", "r²SCAN+SOC single point with band energies (8 atoms, 32 k-points, with a search for the band edges over many further k-points): 1.8 min on 16 vCPUs (Intel Xeon).", "r²SCAN+SOC single point with independent-particle optics (8 atoms, 105 k-points, 2,835-point k-mesh for the optics, 104 empty bands): 25 min on 32 vCPUs (Intel Xeon).", "r²SCAN single point with independent-particle optics (8 atoms, 105 k-points, 2,835-point k-mesh for the optics, 52 empty bands): 3.0 min on 16 vCPUs (Intel Xeon).", "r²SCAN single point with independent-particle optics (8 atoms, 54 k-points, 52 empty bands, k·p interpolation between the k-points): 1.7 min on 4 vCPUs (Intel Xeon).", "Together these used 15 vCPU-hours."]}}